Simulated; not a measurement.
{"formula": "Th2Ni4ZnSi3", "space_group": "P-4m2", "property": "Bader charges", "method": {"name": "r²SCAN, with Bader's analysis of the density", "program": "our DFT code", "known_error": "In our tests on over 100 crystals, our DFT code's and VASP's mean charges of an element differed by 0.01 e in the median, and by about 0.3 e at most, in perchlorates, where our DFT code's match a calculation with all the electrons."}, "notes": ["Sites are numbered by element in the order of the structure's list, and are given only where an element's atoms differ by 0.05 e or more.", "A Bader charge is not an oxidation state: in a salt it's usually smaller, and in an alloy it also counts how the atoms share the space.", "Our own script averages the atoms' charges, and gives any maximum of the density on a bond between two like atoms of a non-metal or metalloid to those atoms.", "Electrons between the atoms, as in an electride, count as an atom's unless the density has a maximum there.", "The values leave out spin–orbit coupling."], "values": {"mean_charges_e": {"Th": 1.81, "Ni": -0.69, "Zn": 0.02, "Si": -0.3}, "charges_of_unlike_sites_e": {"Ni1": -0.6, "Ni2": -0.6, "Ni3": -0.78}, "mean_basin_volumes_Å3": {"Th": 20.7, "Ni": 14.2, "Zn": 13.2, "Si": 15.5}}, "structure": {"cell": {"a": 4.072, "c": 9.542}, "sites": [["Th", "2g", 0, 0.5, 0.2436], ["Ni", "1a", 0, 0, 0], ["Ni", "1b", 0.5, 0.5, 0], ["Ni", "2g", 0, 0.5, 0.63], ["Zn", "1c", 0.5, 0.5, 0.5], ["Si", "1d", 0, 0, 0.5], ["Si", "2g", 0, 0.5, 0.8749]], "relaxed_in": "r²SCAN", "starting_structure": "a calculated one from the Alexandria database"}, "ground_state": {"method": "r²SCAN", "program": "our DFT code", "energy_above_hull_meV_per_atom": 0, "magnetic_order": "none"}, "run_times": {"this_property": ["Our DFT code, r²SCAN single point with Bader charges (10 atoms, 576 k-points): 31 s on 4 vCPUs (AMD EPYC)."]}}